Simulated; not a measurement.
{"material": "ZrRu on diamond(110)", "family": "contacts to diamond", "design": {"semiconductor": "diamond", "face": "(110)", "contact": "ZrRu", "termination": null}, "name": "ZrRu on diamond(110)", "semiconductor": "diamond", "semiconductor_face": "(110)", "contact": "ZrRu", "contact_structure": "relaxed from COD 1539013", "contact_space_group": "Pm-3m", "spin": "none, so any magnetic order is left out", "terminating_element": null, "segregated_element": null, "method": "Periodic cells of alternating semiconductor and contact, each with two interfaces and its own orientation of the contact, which takes the strain. The learned potential PET-MAD chose each cell's endings and arrangement. Our DFT code then relaxed all but the semiconductor's middle in r²SCAN (PAW, 480 eV). A barrier joins r²SCAN's Fermi level to the bulk's HSE06 band edges through the electrostatic potential in that middle, with spin–orbit coupling in the valence edge. It and the interface energy are means of the cell's two interfaces. The interface energy is against the bulk semiconductor and the strained contact, whose strain energy is the learned potential's, at the chemical potentials given, which are in the middle of any range that is left free, and against the pure element for any added atoms. That with no reservoir has each cell at the potentials that favour it least, of those that the two crystals allow. A relaxation has settled once its forces are under 0.12 eV/Å and the next step promises under 0.03 eV, or once they are under 0.35 eV/Å and two steps have gained under 0.03 eV.", "check_against_measurements": {"summary": "This method failed its comparison with measurements on such contacts. Against published hole barriers of 38 contacts on bare or terminated diamond, it was 0.62 eV off (root mean square), and 0.31 eV too high on average. The difference between two contacts or terminations was 0.66 eV off, which ties with the 0.67 eV of predicting none. Compounds and interface energies are unchecked. That comparison came before terminated faces were made to keep their order, and a rerun of most of those cases was no better. The calculated gap is 5.30 eV, against a measured 5.47 (as quoted by Baumann and Nemanich, Journal of Applied Physics 83, 2072, 1998). So these values are this method's, and aren't known to be a real contact's.", "properties": {}}, "notes": ["with one cell, the barrier is that of the arrangement found, and another search could give a different one", "every interface is clean and at 0 K; the search lets the outer 3 to 4 Å of each crystal mix, which for a reactive metal can take up most or all of the contact, as that may be only 11 Å thick", "the search is short and can miss the lowest arrangement, and the barriers have no image lowering or band bending", "the k-mesh is shifted to leave out the zone's centre, so states at a band's very edge aren't sampled; a negative barrier means that the Fermi level lies in the band, and its size is rough", "VASP supplied the band edges' small steps from the k-mesh to the true extrema, and the spin–orbit shift"], "electron_barrier_eV": 4.31, "hole_barrier_eV": 0.99, "hse06_band_gap_eV": 5.3, "interface_energy_J_per_m2": 3.53, "interface_energy_with_no_reservoir_J_per_m2": 4.07, "values_are": "means over the cells", "cells_without_a_result": 0, "barrier_standard_error_eV": 0.14, "barrier_standard_error_is": "from the 0.14 eV by which such a contact's cells usually scatter", "chemical_potentials_against_the_elements_eV": {"C": 0.0, "Zr": -0.73, "Ru": -0.73}, "cells": [{"contact_face": "(100)", "contact_strains_percent": [3.6, -2.3], "area_angstrom2": 53.8, "formula": "C147Ru20Zr25", "electron_barrier_eV": 4.31, "hole_barrier_eV": 0.99, "interface_energy_J_per_m2": 3.53, "rough_electron_barriers_at_the_semiconductors_upper_and_lower_faces_from_the_field_in_its_middle_eV": [4.37, 4.24], "k_mesh": [4, 4, 1], "largest_force_eV_per_angstrom": 0.154, "relaxation_settled": true, "thickest_mixed_layer_angstrom": 0.0, "contact_atoms": 45, "contact_atoms_over_3.6_angstrom_from_the_semiconductors": 32, "structure_from_the_learned_potential": {"lattice_angstrom": [[0.0, 7.121, 0.0], [-7.553, 0.0, 0.0], [-1.999, 0.27, 30.936]], "species": ["Zr", "Zr", "Zr", "Zr", "Zr", "Ru", "Ru", "Ru", "Ru", "Ru", "Zr", "Zr", "Zr", "Zr", "Zr", "C", "C", "C", "C", "C", "C", "C", "C", "C", "C", "C", "C", "C", "C", "C", "C", "C", "C", "C", "C", "C", "C", "C", "C", "C", "C", "C", "C", "C", "C", "C", "C", "C", "C", "C", "C", "C", "C", "C", "C", "C", "C", "C", "C", "C", "C", "C", "C", "C", "C", "C", "C", "C", "C", "C", "C", "C", "C", "C", "C", "C", "C", "C", "C", "C", "C", "C", "C", "C", "C", "C", "C", "C", "C", "C", "C", "C", "C", "C", "C", "C", "C", "C", "C", "C", "C", "C", "C", "C", "C", "C", "C", "C", "C", "C", "C", "C", "C", "C", "C", "C", "C", "C", "C", "C", "C", "C", "C", "C", "C", "C", "C", "C", "C", "C", "C", "C", "C", "C", "C", "C", "C", "C", "C", "C", "C", "C", "C", "C", "C", "C", "C", "C", "C", "C", "C", "C", "C", "C", "C", "C", "C", "C", "C", "C", "C", "C", "Zr", "Zr", "Zr", "Zr", "Zr", "Ru", "Ru", "Ru", "Ru", "Ru", "Zr", "Zr", "Zr", "Zr", "Zr", "Ru", "Ru", "Ru", "Ru", "Ru", "Zr", "Zr", "Zr", "Zr", "Zr", "Ru", "Ru", "Ru", "Ru", "Ru"], "cartesian_positions_angstrom": [[-6.929, 3.998, -12.172], [-5.428, 1.121, -12.157], [-3.897, 5.418, -12.158], [-0.875, 6.876, -12.158], [-2.405, 2.579, -12.153], [-3.154, 0.438, -10.639], [-4.737, 3.203, -10.604], [-1.567, 4.793, -10.6], [-6.191, 6.127, -10.594], [-0.11, 1.87, -10.594], [-2.449, 2.598, -8.861], [-3.852, 5.404, -8.863], [-6.923, 4.001, -8.818], [-5.31, 1.012, -8.777], [-0.988, 6.993, -8.777], [-4.747, 3.361, -8.401], [-1.548, 4.64, -8.398], [-4.992, 2.66, -6.991], [-1.307, 5.342, -6.994], [-1.26, 1.792, -6.938], [-5.039, 6.213, -6.938], [-6.308, 1.808, -6.912], [-7.553, 2.626, -6.915], [-7.545, 6.193, -6.917], [-6.298, 5.378, -6.915], [-3.756, 1.786, -6.884], [-2.542, 6.213, -6.885], [-3.779, 5.409, -6.76], [-2.52, 2.596, -6.757], [-5.034, 3.573, -5.678], [-6.292, 4.437, -5.683], [-6.292, 0.882, -5.674], [-7.556, 3.569, -5.684], [-3.775, 0.86, -5.674], [-5.038, 0.011, -5.674], [-0.003, -0.006, -5.678], [-1.263, 4.43, -5.678], [-1.252, 0.871, -5.673], [-2.506, 0.008, -5.669], [-3.78, 4.434, -5.644], [-2.516, 3.569, -5.634], [-5.037, 2.659, -4.419], [-6.286, 5.338, -4.41], [-1.248, 5.346, -4.421], [-6.299, 1.779, -4.411], [0.012, 6.229, -4.408], [-3.778, 1.772, -4.41], [-1.262, 1.779, -4.407], [-5.032, 6.228, -4.406], [-7.559, 2.668, -4.405], [-2.51, 6.227, -4.4], [-3.773, 5.336, -4.391], [-2.521, 2.669, -4.382], [0.0, 0.0, -3.147], [-1.259, 4.451, -3.147], [0.0, 3.561, -3.147], [-1.259, 0.89, -3.147], [-5.036, 0.0, -3.147], [-6.294, 4.451, -3.147], [-5.036, 3.561, -3.147], [-6.294, 0.89, -3.147], [-2.518, 0.0, -3.147], [-3.777, 4.451, -3.147], [-2.518, 3.561, -3.147], [-3.777, 0.89, -3.147], [-6.294, 1.78, -1.888], [0.0, 6.231, -1.888], [-6.294, 5.341, -1.888], [0.0, 2.67, -1.888], [-3.777, 1.78, -1.888], [-5.036, 6.231, -1.888], [-3.777, 5.341, -1.888], [-5.036, 2.67, -1.888], [-1.259, 1.78, -1.888], [-2.518, 6.231, -1.888], [-1.259, 5.341, -1.888], [-2.518, 2.67, -1.888], [-5.036, 3.561, -0.629], [-6.294, 0.89, -0.629], [-5.036, 0.0, -0.629], [-6.294, 4.451, -0.629], [-2.518, 3.561, -0.629], [-3.777, 0.89, -0.629], [-2.518, 0.0, -0.629], [-3.777, 4.451, -0.629], [0.0, 3.561, -0.629], [-1.259, 0.89, -0.629], [0.0, 0.0, -0.629], [-1.259, 4.451, -0.629], [-3.777, 5.341, 0.629], [-5.036, 2.67, 0.629], [-3.777, 1.78, 0.629], [-5.036, 6.231, 0.629], [-1.259, 5.341, 0.629], [-2.518, 2.67, 0.629], [-1.259, 1.78, 0.629], [-2.518, 6.231, 0.629], [-6.294, 5.341, 0.629], [-7.553, 2.67, 0.629], [-6.294, 1.78, 0.629], [-7.553, 6.231, 0.629], [-2.518, 0.0, 1.888], [-3.777, 4.451, 1.888], [-2.518, 3.561, 1.888], [-3.777, 0.89, 1.888], [0.0, 0.0, 1.888], [-1.259, 4.451, 1.888], [0.0, 3.561, 1.888], [-1.259, 0.89, 1.888], [-5.036, 0.0, 1.888], [-6.294, 4.451, 1.888], [-5.036, 3.561, 1.888], [-6.294, 0.89, 1.888], [-1.259, 1.78, 3.147], [-2.518, 6.231, 3.147], [-1.259, 5.341, 3.147], [-2.518, 2.67, 3.147], [-6.294, 1.78, 3.147], [-7.553, 6.231, 3.147], [-6.294, 5.341, 3.147], [-7.553, 2.67, 3.147], [-3.777, 1.78, 3.147], [-5.036, 6.231, 3.147], [-3.777, 5.341, 3.147], [-5.036, 2.67, 3.147], [-2.517, -0.009, 4.398], [-5.033, 3.557, 4.403], [-7.542, 0.003, 4.412], [-1.251, 4.449, 4.388], [-6.29, 4.45, 4.403], [0.005, 3.555, 4.417], [-3.771, 0.889, 4.408], [-5.027, -0.006, 4.41], [-1.254, 0.886, 4.41], [-2.511, 3.554, 4.414], [-6.284, 0.89, 4.404], [-3.773, 4.443, 4.422], [-2.512, 6.211, 5.658], [-5.021, 2.666, 5.664], [-1.252, 5.344, 5.646], [-6.297, 5.336, 5.673], [-6.273, 1.79, 5.666], [-7.544, 6.203, 5.676], [-3.762, 1.792, 5.676], [-5.026, 6.213, 5.688], [0.018, 2.646, 5.692], [-1.236, 1.788, 5.688], [-2.505, 2.648, 5.692], [-3.772, 5.348, 5.689], [-2.494, 0.041, 6.799], [-1.262, 4.4, 6.809], [-5.062, 3.575, 6.884], [-7.523, 0.028, 6.88], [-2.505, 3.57, 6.903], [-6.278, 0.846, 6.913], [-5.019, 0.045, 6.917], [-6.308, 4.41, 6.927], [-1.236, 0.824, 6.928], [-3.764, 0.886, 6.927], [-0.019, 3.57, 6.954], [-3.761, 4.419, 7.005], [-3.678, 5.081, 8.434], [-5.868, 5.839, 8.749], [-7.455, 1.547, 8.785], [-4.239, 2.77, 8.788], [-2.867, 0.014, 8.891], [-1.374, 4.252, 8.921], [-5.151, 0.712, 10.587], [-0.604, 6.431, 10.592], [-6.621, 3.57, 10.596], [-3.679, 4.928, 10.623], [-2.112, 2.144, 10.63], [-5.905, 5.683, 12.151], [-7.407, 1.424, 12.163], [-4.405, 2.825, 12.167], [-2.873, 7.111, 12.178], [-1.366, 4.268, 12.191], [-5.152, 0.699, 13.841], [-3.642, 4.973, 13.85], [-2.126, 2.124, 13.851], [-0.612, 6.398, 13.842], [-6.658, 3.55, 13.853], [-5.9, 5.691, 15.469], [-4.395, 2.838, 15.476], [-2.88, 7.118, 15.47], [-1.371, 4.264, 15.474], [-7.413, 1.414, 15.469], [-5.149, 0.704, 17.088], [-3.636, 4.98, 17.1], [-2.13, 2.131, 17.094], [-0.616, 6.397, 17.092], [-6.663, 3.549, 17.105]]}, "structure_relaxed_in_r2scan": {"lattice_angstrom": [[0.0, 7.121, 0.0], [-7.553, 0.0, 0.0], [-1.936, 0.326, 30.795]], "species": ["Zr", "Zr", "Zr", "Zr", "Zr", "Ru", "Ru", "Ru", "Ru", "Ru", "Zr", "Zr", "Zr", "Zr", "Zr", "C", "C", "C", "C", "C", "C", "C", "C", "C", "C", "C", "C", "C", "C", "C", "C", "C", "C", "C", "C", "C", "C", "C", "C", "C", "C", "C", "C", "C", "C", "C", "C", "C", "C", "C", "C", "C", "C", "C", "C", "C", "C", "C", "C", "C", "C", "C", "C", "C", "C", "C", "C", "C", "C", "C", "C", "C", "C", "C", "C", "C", "C", "C", "C", "C", "C", "C", "C", "C", "C", "C", "C", "C", "C", "C", "C", "C", "C", "C", "C", "C", "C", "C", "C", "C", "C", "C", "C", "C", "C", "C", "C", "C", "C", "C", "C", "C", "C", "C", "C", "C", "C", "C", "C", "C", "C", "C", "C", "C", "C", "C", "C", "C", "C", "C", "C", "C", "C", "C", "C", "C", "C", "C", "C", "C", "C", "C", "C", "C", "C", "C", "C", "C", "C", "C", "C", "C", "C", "C", "C", "C", "C", "C", "C", "C", "C", "C", "Zr", "Zr", "Zr", "Zr", "Zr", "Ru", "Ru", "Ru", "Ru", "Ru", "Zr", "Zr", "Zr", "Zr", "Zr", "Ru", "Ru", "Ru", "Ru", "Ru", "Zr", "Zr", "Zr", "Zr", "Zr", "Ru", "Ru", "Ru", "Ru", "Ru"], "cartesian_positions_angstrom": [[-6.934, 4.001, -12.111], [-5.435, 1.121, -12.122], [-3.912, 5.404, -12.096], [-0.879, 6.878, -12.127], [-2.4, 2.595, -12.096], [-3.16, 0.444, -10.602], [-4.755, 3.179, -10.617], [-1.561, 4.822, -10.618], [-6.22, 6.128, -10.598], [-0.093, 1.872, -10.601], [-2.428, 2.638, -8.886], [-3.877, 5.366, -8.881], [-6.929, 4.006, -8.766], [-5.273, 0.991, -8.734], [-1.04, 7.006, -8.736], [-4.742, 3.347, -8.413], [-1.554, 4.651, -8.407], [-5.003, 2.658, -6.975], [-1.29, 5.348, -6.975], [-1.265, 1.788, -6.923], [-5.028, 6.22, -6.922], [-6.322, 1.817, -6.887], [-7.56, 2.629, -6.901], [-7.523, 6.194, -6.893], [-6.284, 5.375, -6.901], [-3.766, 1.801, -6.881], [-2.526, 6.208, -6.883], [-3.77, 5.414, -6.768], [-2.523, 2.592, -6.764], [-5.039, 3.576, -5.677], [-6.292, 4.442, -5.68], [-6.296, 0.885, -5.672], [-7.552, 3.568, -5.683], [-3.782, 0.871, -5.678], [-5.04, 0.015, -5.676], [0.003, -0.001, -5.672], [-1.255, 4.431, -5.678], [-1.251, 0.874, -5.673], [-2.51, 0.017, -5.681], [-3.778, 4.436, -5.656], [-2.517, 3.575, -5.658], [-5.036, 2.665, -4.42], [-6.292, 5.345, -4.404], [-1.26, 5.344, -4.422], [-6.295, 1.781, -4.407], [-0.0, 6.226, -4.405], [-3.774, 1.778, -4.41], [-1.254, 1.782, -4.409], [-5.035, 6.231, -4.409], [-7.552, 2.669, -4.406], [-2.519, 6.235, -4.41], [-3.777, 5.342, -4.391], [-2.514, 2.668, -4.39], [0.0, 0.0, -3.147], [-1.259, 4.451, -3.147], [0.0, 3.561, -3.147], [-1.259, 0.89, -3.147], [-5.036, 0.0, -3.147], [-6.294, 4.451, -3.147], [-5.036, 3.561, -3.147], [-6.294, 0.89, -3.147], [-2.518, 0.0, -3.147], [-3.777, 4.451, -3.147], [-2.518, 3.561, -3.147], [-3.777, 0.89, -3.147], [-6.294, 1.78, -1.888], [0.0, 6.231, -1.888], [-6.294, 5.341, -1.888], [0.0, 2.67, -1.888], [-3.777, 1.78, -1.888], [-5.036, 6.231, -1.888], [-3.777, 5.341, -1.888], [-5.036, 2.67, -1.888], [-1.259, 1.78, -1.888], [-2.518, 6.231, -1.888], [-1.259, 5.341, -1.888], [-2.518, 2.67, -1.888], [-5.036, 3.561, -0.629], [-6.294, 0.89, -0.629], [-5.036, 0.0, -0.629], [-6.294, 4.451, -0.629], [-2.518, 3.561, -0.629], [-3.777, 0.89, -0.629], [-2.518, 0.0, -0.629], [-3.777, 4.451, -0.629], [0.0, 3.561, -0.629], [-1.259, 0.89, -0.629], [0.0, 0.0, -0.629], [-1.259, 4.451, -0.629], [-3.777, 5.341, 0.629], [-5.036, 2.67, 0.629], [-3.777, 1.78, 0.629], [-5.036, 6.231, 0.629], [-1.259, 5.341, 0.629], [-2.518, 2.67, 0.629], [-1.259, 1.78, 0.629], [-2.518, 6.231, 0.629], [-6.294, 5.341, 0.629], [-7.553, 2.67, 0.629], [-6.294, 1.78, 0.629], [-7.553, 6.231, 0.629], [-2.518, 0.0, 1.888], [-3.777, 4.451, 1.888], [-2.518, 3.561, 1.888], [-3.777, 0.89, 1.888], [0.0, 0.0, 1.888], [-1.259, 4.451, 1.888], [0.0, 3.561, 1.888], [-1.259, 0.89, 1.888], [-5.036, 0.0, 1.888], [-6.294, 4.451, 1.888], [-5.036, 3.561, 1.888], [-6.294, 0.89, 1.888], [-1.259, 1.78, 3.147], [-2.518, 6.231, 3.147], [-1.259, 5.341, 3.147], [-2.518, 2.67, 3.147], [-6.294, 1.78, 3.147], [-7.553, 6.231, 3.147], [-6.294, 5.341, 3.147], [-7.553, 2.67, 3.147], [-3.777, 1.78, 3.147], [-5.036, 6.231, 3.147], [-3.777, 5.341, 3.147], [-5.036, 2.67, 3.147], [-2.524, 0.004, 4.39], [-5.039, 3.56, 4.401], [-7.551, 0.004, 4.408], [-1.263, 4.446, 4.392], [-6.293, 4.447, 4.406], [-0.0, 3.562, 4.408], [-3.782, 0.894, 4.41], [-5.034, -0.0, 4.405], [-1.258, 0.889, 4.416], [-2.518, 3.556, 4.406], [-6.293, 0.89, 4.418], [-3.779, 4.443, 4.42], [-2.519, 6.219, 5.656], [-5.042, 2.68, 5.683], [-1.266, 5.343, 5.645], [-6.302, 5.336, 5.67], [-6.295, 1.81, 5.679], [-7.554, 6.188, 5.672], [-3.776, 1.806, 5.676], [-5.032, 6.214, 5.677], [-0.003, 2.668, 5.694], [-1.252, 1.799, 5.689], [-2.519, 2.662, 5.689], [-3.779, 5.354, 5.669], [-2.498, 0.049, 6.785], [-1.274, 4.413, 6.811], [-5.077, 3.608, 6.89], [-7.533, 0.045, 6.812], [-2.521, 3.589, 6.889], [-6.286, 0.81, 6.904], [-5.014, 0.042, 6.866], [-6.326, 4.443, 6.932], [-1.23, 0.828, 6.912], [-3.764, 0.894, 6.913], [-0.023, 3.58, 6.946], [-3.762, 4.436, 6.99], [-3.611, 5.172, 8.394], [-5.758, 5.973, 8.707], [-7.418, 1.659, 8.784], [-4.07, 2.822, 8.736], [-2.757, 0.058, 8.904], [-1.251, 4.398, 8.916], [-5.108, 0.788, 10.585], [-0.523, 6.508, 10.59], [-6.556, 3.622, 10.603], [-3.595, 4.968, 10.626], [-2.01, 2.223, 10.608], [-5.824, 5.749, 12.088], [-7.334, 1.492, 12.141], [-4.332, 2.887, 12.116], [-2.806, 7.167, 12.128], [-1.287, 4.339, 12.141], [-5.086, 0.757, 13.799], [-3.571, 5.041, 13.788], [-2.062, 2.189, 13.796], [-0.554, 6.467, 13.795], [-6.588, 3.612, 13.806], [-5.844, 5.748, 15.406], [-4.334, 2.906, 15.411], [-2.828, 7.173, 15.396], [-1.315, 4.327, 15.409], [-7.351, 1.476, 15.411], [-5.093, 0.764, 17.007], [-3.586, 5.04, 17.012], [-2.074, 2.197, 16.988], [-0.558, 6.455, 16.989], [-6.599, 3.612, 17.016]]}}], "notes_on_the_results": {"notes": ["the search could add or remove atoms at the chemical potentials given, as if from a reservoir, and the interface energy includes what that gained; had the two crystals been their only source, with pure elements left over, the same cells would give 4.07 J/m², or less if those elements reacted in turn"]}, "run_times": ["structure search with the learned potential PET-MAD, 2 runs (96 to 192 atoms): 484 to 852 s each on 16 vCPUs (Intel Xeon).", "r²SCAN relaxation in our DFT code (192 atoms): 428 s on 16 vCPUs (AMD EPYC).", "r²SCAN single point in our DFT code (192 atoms): 632 s on 16 vCPUs (Intel Xeon)."]}